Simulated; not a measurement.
{"formula": "U3Ta2NbC6", "space_group": "C2/m", "property": "magnetic ground state among collinear orders", "method": {"name": "r²SCAN", "program": "dft", "known_error": "On compounds of Ce, Yb and the actinides in our tests, it told rightly whether a magnet has a net moment or is an antiferromagnet in 29 of 41, and gave moments to 30 of 43 that have no magnetic order. Its competing phases and elements may have used any of our builds. Put on one zero, their energies agreed within 0.13 meV per atom in nine of ten, but about one magnetic run in fifty ended in another state."}, "notes": ["The moments are spins alone, and a site's is that within a sphere whose radius is about 0.4 of its atom's shortest bond.", "A label such as U1 counts that element's sites, in the structure's order.", "The values with spin–orbit coupling rest on a further run, with no atom moved and the spins started along c. All the others leave it out. A small change in an actinide's spin doesn't show that the coupling matters little.", "A partly filled 5f shell has several states in r²SCAN, and a calculation can end in one that is up to 0.1 eV per atom above the lowest, with another gap and another ranking of the magnetic orders. In our tests, r²SCAN's volumes for metals with moments on uranium ran from 4% too small to 7% too large. In our tests against measurement, r²SCAN bound uranium's carbides too weakly, by 0.05 to 0.3 eV per atom, and most where they have least carbon.", "The moments on uranium are the spins alone, without the orbital moment, which opposes the spin and is usually as large or larger. The real moments on uranium, and their order, may be quite different, and in many such metals they vanish.", "The fillings of the 5f orbitals in these states weren't compared, so some of the difference between them may not be a coupling of the spins.", "DFT can miss strong correlation in the 5f bands of uranium, so the real states at the Fermi level may be quite different.", "r²SCAN can give a metal moments that are too large, or that the real one lacks, and can choose the wrong order."], "caution": "Some of these results are doubtful; see the notes after them.", "structure": {"cell": {"a": 5.63, "b": 9.75, "c": 5.972, "beta": 108.32}, "sites": [["U", "2a", 0, 0, 0], ["U", "4g", 0, 0.3341, 0], ["Ta", "4h", 0, 0.1668, 0.5], ["Nb", "2d", 0, 0.5, 0.5], ["C", "4i", 0.2381, 0, 0.7219], ["C", "8j", 0.2422, 0.332, 0.7227]], "relaxed_in": "r²SCAN", "starting_structure": "a calculated one from the Alexandria database"}, "values": {"magnetic_order": "antiferromagnetic", "kind_of_order_is_decided_in_this_method": true, "net_moment_μB_per_formula_unit": 0.0, "site_moments_μB": {"U1": [1.16, -1.16], "U2": [1.16, -1.16], "C1": [0.06, -0.06], "C2": [0.06, -0.06]}, "with_spin_orbit": {"sizes_of_spin_moments_μB": {"U": 0.99}}, "without_it_on_the_same_k_points": {"sizes_of_spin_moments_μB": {"U": 1.17}}, "list_of_orders": [{"order": "the ground state's order (spins opposed in none of the U2–U2 pairs at 3.23 Å, none of the U1–U2 pairs at 3.24 Å and all at 5.98 Å)", "energy_meV_per_magnetic_atom": -24}, {"order": "parallel spins", "energy_meV_per_magnetic_atom": 0}, {"order": "spins opposed in all of the U2–U2 pairs at 3.23 Å, 2/3 of the U1–U2 pairs at 3.24 Å and half at 5.98 Å", "energy_meV_per_magnetic_atom": 34}]}, "ground_state": {"method": "r²SCAN", "program": "dft", "energy_above_hull_meV_per_atom": 0}, "notes_on_the_results": {"notes": ["By their coarse meshes of k-points, the list's energies can be several meV off.", "Spins are parallel out to 5.63 Å, and opposed in all of the U1–U2 pairs at 5.97 Å and in all of the U1–U1 pairs at 5.97 Å. The spins form alternating (001) layers, 5.7 Å apart.", "This is the lowest state found from 14 collinear starts. The list's distances and energies, per U, are from rougher runs with fewer k-points, on the structure relaxed from parallel spins. With the two compared states relaxed and with the full k-points, this state lies 25 meV per U below parallel spins. The list leaves out further states, from +34 up."]}}